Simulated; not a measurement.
{"formula": "TlBiPo2", "space_group": "R-3m", "property": "phonon spectrum", "method": {"name": "harmonic phonons by finite displacements in r²SCAN+rVV10", "program": "The DFT code for the forces and phonopy 4.13 for the interpolation, with our own scripts for the force constants and sums", "known_error": "In our tests on crystals that r²SCAN makes metals without moments, the entropy at 298 K was typically 2% from the measured one and at worst 13% too low (13 crystals), the highest optical frequency at Γ, without any longitudinal shift, typically 4% and at worst 14% (14), and the zone's boundary wasn't tested."}, "notes": ["The force constants are from frozen waves at 4 distinct wavevectors, on a superlattice that is at least 9 Å across. The softest waves were calculated again with more k-points.", "The band gap in r²SCAN+rVV10 is too small for Born charges, so the LO–TO splitting is left out near Γ, and the top of each band of modes may be too low. So may the highest frequency, and any gap between the bands may be too wide or not be real.", "On a superlattice under 10 Å across the displacements may be off by 5% or more, since it has few of the long waves on which they rest.", "The sums over the modes are given whether or not the crystal survives to each temperature, and leave out anharmonicity and thermal expansion.", "The k-points can move a metal's low modes far: in our tests a denser mesh raised one by half in one metal, and made a large imaginary one real in another.", "An instability that the Fermi surface causes between the calculated wavevectors could be missed, as could a weak one to a uniform strain.", "The Debye temperature is that of a Debye spectrum with the same mean frequency, and can lie far from the usual one, which rests on the sound waves.", "The dispersion's lines are in the reciprocal axes of the conventional cell, and run from Γ up to the wave that doubles the primitive cell. A point with * is interpolated, which is least sure for the lowest branches, and can make a real mode imaginary. On a superlattice under 10 Å across, a low mode with * can be off by half or more, as one was in our test of HfVGe. Without the LO–TO splitting, its longitudinal modes may be too low at ζ = 0, and any interpolated point is less sure.", "Wavevectors q are in the reciprocal axes of the conventional cell.", "The vibrations are calculated without spin–orbit coupling, which can shift them with such heavy atoms.", "The remaining notes are on the crystal's structure and ground state.", "Nearly all the compounds of Po from which the hull is built are copies of like elements' compounds, so a missing competing phase is likelier than usual.", "Without spin–orbit coupling, the gap in r²SCAN+rVV10 of a compound of Pb, Bi or Po can be far wider than the real one, as it is in PbTe and Bi₂Te₃."], "caution": "Some of these results are doubtful; see the notes after them.", "structure": {"cell": {"a": 4.625, "c": 23.704}, "sites": [["Tl", "3a", 0, 0, 0], ["Bi", "3b", 0, 0, 0.5], ["Po", "6c", 0, 0, 0.2435]], "relaxed_in": "r²SCAN+rVV10", "starting_structure": "a guess, made by putting other elements into another crystal's structure, with its cell estimated from like compounds, by learned potentials and a fit to DFT's volumes"}, "values": {"has_imaginary_modes": false, "highest_frequency_cm-1": 114, "optical_frequencies_at_gamma_cm-1": [44, 44, 44, 51, 51, 76, 76, 82, 98], "frequencies_at_zone_boundary_cm-1": {"q = (0, 1/2, 1)": [17, 21, 27, 51, 52, 60, 60, 68, 74, 74, 81, 94], "q = (0, 0, 3/2)": [26, 26, 34, 37, 37, 52, 73, 73, 76, 76, 88, 114], "q = (1/2, 0, 1/2)": [35, 36, 37, 38, 44, 52, 68, 74, 75, 76, 83, 102]}, "dispersion_cm-1": {"(ζ, 0, 0)": {"ζ = 0": [0, 0, 0, 44, 44, 44, 51, 51, 76, 76, 82, 98], "ζ = 3/8*": [31, 33, 39, 40, 42, 59, 66, 68, 72, 78, 79, 97], "ζ = 3/4*": [25, 30, 37, 44, 49, 63, 64, 68, 71, 78, 88, 97], "ζ = 9/8*": [26, 28, 35, 38, 41, 54, 64, 69, 75, 78, 83, 107], "ζ = 3/2": [17, 21, 27, 51, 52, 60, 60, 68, 74, 74, 81, 94]}, "(ζ, ζ, 0)": {"ζ = 0": [0, 0, 0, 44, 44, 44, 51, 51, 76, 76, 82, 98], "ζ = 1/6*": [27, 37, 38, 39, 49, 56, 63, 67, 68, 74, 83, 89], "ζ = 1/4*": [29, 33, 37, 44, 52, 62, 66, 66, 73, 76, 87, 89], "ζ = 1/3*": [33, 37, 38, 41, 59, 60, 68, 69, 71, 78, 82, 86], "ζ = 1/2": [17, 21, 27, 51, 52, 60, 60, 68, 74, 74, 81, 94]}, "(0, 0, ζ)": {"ζ = 0": [0, 0, 0, 44, 44, 44, 51, 51, 76, 76, 82, 98], "ζ = 3/8*": [9, 9, 13, 45, 45, 48, 52, 52, 77, 77, 80, 102], "ζ = 3/4*": [17, 17, 24, 42, 42, 52, 59, 59, 78, 78, 81, 109], "ζ = 9/8*": [23, 23, 32, 39, 39, 52, 67, 67, 78, 78, 85, 113], "ζ = 3/2": [26, 26, 34, 37, 37, 52, 73, 73, 76, 76, 88, 114]}}, "density_of_states": {"bin_width_cm-1": 10, "percent_of_modes": [0, 1, 8, 18, 13, 9, 17, 20, 9, 6, 1, 0]}, "mean_frequency_cm-1": 59, "mean_frequency_by_element_cm-1": {"Tl": 44, "Bi": 61, "Po": 65}, "debye_temperature_of_the_mean_frequency_K": 113, "widest_gap_cm-1": 0, "zero_point_energy_meV_per_atom": 10.9, "vibrational_free_energy_meV_per_atom": {"50 K": 8, "100 K": -5, "200 K": -48, "298 K": -102, "600 K": -315, "1000 K": -657}, "vibrational_entropy_J_per_K_mol_atoms": {"50 K": 16.6, "100 K": 31.7, "200 K": 48.4, "298 K": 58.3, "600 K": 75.6, "1000 K": 88.4}, "isochoric_heat_capacity_J_per_K_mol_atoms": {"50 K": 19.5, "100 K": 23.4, "200 K": 24.5, "298 K": 24.8, "600 K": 24.9, "1000 K": 24.9}, "isochoric_specific_heat_at_298_K_J_per_g_K": 0.119, "mean_on_site_force_constant_N_per_m": {"Tl": 25, "Bi": 53, "Po": 56}, "rms_displacement_along_one_axis_at_298_K_Å": {"Tl": 0.155, "Bi": 0.128, "Po": 0.112}, "rms_displacement_along_one_axis_at_0_K_Å": {"Tl": 0.046, "Bi": 0.04, "Po": 0.037}, "rms_displacement_by_axis_at_298_K_Å": {"Tl": {"c": 0.15, "perpendicular to c": 0.158}, "Bi": {"c": 0.143, "perpendicular to c": 0.12}, "Po": {"c": 0.117, "perpendicular to c": 0.109}}}, "ground_state": {"method": "r²SCAN+rVV10", "program": "dft", "energy_above_hull_meV_per_atom": 0, "magnetic_order": "none"}, "notes_on_the_results": {"notes": ["With so small a gap the electrons are smeared by 0.15 eV, as a metal's are, which can put some of them across it.", "The zone's boundary is listed only where a wave doubles the cell. The softest mode there has 37% of its kinetic energy on Tl, 34% on Bi and 29% on Po.", "The spectrum has no gap wider than 6 cm⁻¹.", "It's calculated as a metal, without LO–TO splitting, so if the real crystal has a gap, the top of each band of modes may be too low.", "The remaining notes are on the crystal's structure and ground state.", "Spin–orbit coupling takes the ground state's density of states at the Fermi level from 0.00 to 0.04 per eV per atom."]}, "run_times": {"this_property": ["r²SCAN+rVV10 single point (4 atoms, 1,568 k-points): 94 s on 4 vCPUs (Intel Xeon).", "r²SCAN+rVV10 single point, 25 runs: from 51 s (4 atoms, 1,568 k-points) to 3.8 min (8 atoms, 1,936 k-points) on 16 vCPUs, summing to 50 min.", "phonopy, phonon spectrum and thermal properties from given force constants (4 atoms): 1 s on 4 vCPUs (AMD EPYC).", "phonopy, phonon density of states from given force constants (4 atoms): 1 s on 4 vCPUs (AMD EPYC).", "phonopy, phonon dispersion from given force constants (4 atoms): 1 s on 4 vCPUs (AMD EPYC).", "Together these used 13 vCPU-hours."]}}